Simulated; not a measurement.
{"material": "A free film of polar orthorhombic (Pca2₁) Hf0.5Zr0.5O2 with (010) faces, 2 layers of cations thick, at its crystal's own lattice, bare", "series": ["A free film of polar orthorhombic (Pca2₁) Hf0.5Zr0.5O2 with (010) faces, at its crystal's own lattice, bare. What changes is the thickness.", "A free film of a compound in the phase polar orthorhombic (Pca2₁) with (010) faces, 2 layers of cations thick, at its crystal's own lattice, bare. What changes is the compound.", "A free film of Hf0.5Zr0.5O2 with faces that come from the fluorite cube's {100}, 2 layers of cations thick, at its crystal's own lattice, bare. What changes is the phase and its face.", "A free film of polar orthorhombic (Pca2₁) Hf0.5Zr0.5O2 with (010) faces, 2 layers of cations thick, bare. What changes is the strain.", "A free film of polar orthorhombic (Pca2₁) Hf0.5Zr0.5O2 with (010) faces, 2 layers of cations thick, at its crystal's own lattice, with both faces ended alike. What changes is the ending."], "method": "Plane-wave PAW DFT in VASP 6.6.1, with static nuclei and a 600 eV cutoff, on a neutral periodic film of Zr2Hf2O8 with 14 Å of vacuum and a dipole correction. It was cut from the crystal's r²SCAN+rVV10 structure (indexed on a cell of 5.248, 5.039 and 5.061 Å at 90.0°, 90.2° and 90.0°), with a face of 5.061 × 5.248 Å at 90.2°. Hf and Zr fill alternate planes, which cross the film. Energies are on a 2×2 k-mesh that is shifted off Γ. Levels are on a 2×2 one with Γ, which can miss a band's edge, and so are HSE06's energies, as differences from r²SCAN+rVV10's. One-shot HSE06 is HSE06's energy and levels on r²SCAN+rVV10's orbitals, without self-consistency. There is no vibrational energy, substrate or electrode. The learned potential PET-MAD, with an electrostatic term of ours, relaxed 162 arrangements of a face on 1 cut between the layers of cations, with the inside held, and then 16 whole films. It also relaxed 25 starts made from the forms that like films take at another thickness or strain, in a smaller cell or in a like compound, or from its own with Hf and Zr exchanged. This film comes from a start that was instead one of its own forms, turned upside down. With steps from PET-MAD, r²SCAN+rVV10 relaxed 13 structures, and this is the lowest that keeps the phase. The others ended +0.00, +0.06, +0.06, -0.09, +0.09, +0.09, -0.29, +0.29, -0.33, -1.20, -1.51 and +2.47 eV from it. One that only DFT keeps may have little or no barrier against leaving its phase. No larger cell was searched, and no other phase unless this film or a like one fell into it. Every atom was free, with no symmetry. The other functionals' values are single points on that structure and on its crystal's. By our own marks, a film keeps its phase if at most a twentieth of its middle layers' bonds break, as few are new, and as vectors they lie within 0.35 Å of the crystal's on average. A bond that moves by over 1.2 Å counts as broken. Though it passes these marks, we count 1 of its relaxed structures as having left the phase, since the symmetry, within 0.2 Å and apart from any hydrogen, forbids a polarisation along the crystal's.", "known_errors": ["r²SCAN+rVV10's bare surface energies, as means over Wulff shapes, against 17 measured on oxides, nearly all by calorimetry on powders: 28% off on average (our mark is 25%), and 7 are too large in size; the changes between them are 79% off (mark 50%), and 37 of 49 go the right way. This missed our marks. The measurements disagree too: monoclinic ZrO2 has 3.45 J/m² by its heat of solution (Radha et al., 2009), and 1.93 by that of adsorbing water (Drazin and Castro, 2015).", "r²SCAN+rVV10's shifts of the outer atoms, against 18 from diffraction on TiO2, Al2O3, MgO and ZnO: 64% off on average (our mark is 40%), and 12 are too large in size; 16 of 18 have the right sign. This missed our marks.", "The crystals' ionisation energies in HSE06, one-shot or self-consistent, against 9 from photoemission on oxides and GaN: 7% off on average (our mark is 10%), and 3 are too large in size; the changes between them are 71% off (mark 50%), and 24 of 27 go the right way. This missed our marks.", "A search with twice the effort, from another seed, found a lower form, by over 0.02 J/m², in 0 of 40 bare films that keep their phase. The largest gain was 0.00 J/m², or 0% of their mean surface energy.", "The records give the forms so found, but a film with no such start may have missed as much.", "In PBEsol, Quantum ESPRESSO's energies for each area differ from VASP's by 1.1% on average, in 82 of our bare films.", "On average over the 306 of our bare Hf0.5Zr0.5O2 films that had both, one-shot HSE06 differs from self-consistent HSE06 by 0.2% in the energy for each area, +0.05 eV (+0.6%) in the ionisation energy and +0.13 eV (+2.4%) in the gap."], "doubts": ["Some of these results are doubtful; see the notes after them."], "thickness_at_the_crystal's_density_nm": 0.5, "r²SCAN+rVV10_phase": "Of the 16 bonds that its middle has as cut, it has broken 0, and it has made 0 new. As vectors they lie 0.33 Å from the crystal's. The coordination there is 5.3. So it keeps its phase. It is only metastable, as another film that was found lies 1.51 eV a cell (376 meV per cation) lower in r²SCAN+rVV10, at the same lattice. Of the 16 bonds that that one's middle has as cut, it has broken 6, and it has made 0 new. As vectors they lie 0.81 Å from the crystal's. The coordination there is 4.8. So it has left its phase, as it was cut.", "energies": {"about": "The film's energy over that of its crystal, for the area of its two faces, so it's their mean.", "surface_energy_J_per_m2": {"r²SCAN+rVV10": 2.063, "r²SCAN": 1.835, "PBEsol": 1.679, "LDA": 1.897, "one-shot HSE06": 1.694, "HSE06": 1.69, "spread_as_percent_of_the_main_value": 19}, "the_compound's_usual_phase": "monoclinic (P2₁/c)", "the_film's_energy_over_that_phase's_crystal_meV_per_cation": {"r²SCAN+rVV10": 1748.6, "r²SCAN": 1576.1, "PBEsol": 1447.0, "LDA": 1615.6, "one-shot HSE06": 1470.5, "HSE06": 1467.2}, "its_own_crystal's_part_of_that_meV_per_cation": {"r²SCAN+rVV10": 38.7, "r²SCAN": 54.6, "PBEsol": 55.2, "LDA": 43.3, "one-shot HSE06": 66.1, "HSE06": 66.5}}, "r²SCAN+rVV10_stress": {"about": "The film's stress beyond its crystal's, as the mean of its two faces. It's positive where a face would shrink, and x is along the cell's first axis.", "surface_stress_N_per_m": {"xx": -3.72, "yy": 0.32, "xy": -0.09}}, "levels_eV": {"the_top's_vacuum_over_the_bottom's": {"r²SCAN+rVV10": 0.01, "r²SCAN": 0.01, "PBEsol": 0.01, "LDA": 0.01, "HSE06": 0.01}, "about_the_edges": "Against the vacuum beside each face. The film's own edges are its last filled and first empty levels, wherever in the film they lie. The crystal's edges are those of the bulk, placed by the mean potential at the middle layers' cations, so they leave out surface states and confinement.", "the_film's_own_edges": {"r²SCAN+rVV10": {"top": {"ionisation_energy": 7.52, "electron_affinity": 3.58}, "bottom": {"ionisation_energy": 7.51, "electron_affinity": 3.57}, "gap": 3.94}, "one-shot HSE06": {"top": {"ionisation_energy": 8.26, "electron_affinity": 3.2}, "bottom": {"ionisation_energy": 8.26, "electron_affinity": 3.19}, "gap": 5.06}, "HSE06": {"top": {"ionisation_energy": 8.25, "electron_affinity": 3.28}, "bottom": {"ionisation_energy": 8.25, "electron_affinity": 3.28}, "gap": 4.97}}, "the_crystal's_edges": {"r²SCAN+rVV10": {"top": {"ionisation_energy": 7.36, "electron_affinity": 2.79}, "bottom": {"ionisation_energy": 7.35, "electron_affinity": 2.78}, "gap": 4.57}, "one-shot HSE06": {"top": {"ionisation_energy": 8.12, "electron_affinity": 2.33}, "bottom": {"ionisation_energy": 8.12, "electron_affinity": 2.32}, "gap": 5.8}, "HSE06": {"top": {"ionisation_energy": 8.13, "electron_affinity": 2.42}, "bottom": {"ionisation_energy": 8.12, "electron_affinity": 2.41}, "gap": 5.71}}}, "r²SCAN+rVV10_structure": {"about": "Coordinations are Hoppe's effective ones, with their weighted bond lengths. An anion's charge is Bader's, with its hydrogens'. A face's anions are those down to 1.2 Å under its outer layer of cations.", "space_group_within_0.05_A": "Pc", "its_cut_leaves_two_like_faces": true, "the_crystal": {"coordination": 6.8, "bond_A": 2.139, "bader_charge_e": 2.67, "anions": ["4 O on 3 cations at 2.11 Å, -1.33 e", "4 O on 4 cations at 2.18 Å, -1.34 e"]}, "layers_of_cations_from_the_top": {"coordination": [5.3, 5.3], "bond_A": [2.069, 2.069], "bader_charge_e": [2.56, 2.56]}, "spacings_between_them_A": [2.152], "their_changes_from_the_crystal's_percent": [-8.2], "each_face's_anions_and_any_foreign_ones_inside": {"top": ["2 O on 2 cations at 1.96 Å, -1.21 e", "2 O on 4 cations at 2.19 Å, -1.35 e"], "bottom": ["2 O on 2 cations at 1.96 Å, -1.21 e", "2 O on 4 cations at 2.19 Å, -1.35 e"]}, "cell_A": [[5.061, 0.0, 0.0], [-0.019, 5.248, 0.0], [0.0, 0.0, 18.2]], "fractional_positions": {"O": "0.4266 0.8338 0.6155; 0.9292 0.6602 0.6147; 0.0123 0.2372 0.5237; 0.5088 0.2697 0.5231; 0.5086 0.7698 0.4769; 0.0121 0.7372 0.4763; 0.9286 0.1598 0.3853; 0.4260 0.3343 0.3845", "Zr": "0.7447 0.9289 0.5615; 0.7445 0.4290 0.4385", "Hf": "0.2445 0.5710 0.5567; 0.2443 0.0709 0.4432"}}, "notes_on_the_results": {"doubts": ["Any faces with which it leaves its phase are passed over, so its faces needn't be those that it has at other thicknesses.", "It's so thin that its middle lacks one of the crystal's sorts of anion, so our marks don't show whether it keeps the crystal's polarisation, and no shift is given.", "No barrier towards the lower film was calculated, so this one may only rest on a shoulder on the way there."]}, "run_times": ["a crystal's r²SCAN+rVV10 relaxation in VASP, with steps from PET-MAD, 5 runs (12 to 24 atoms): 246 to 776 s each on 16 vCPUs (AMD EPYC, Intel Xeon).", "a search of the faces with the learned potential PET-MAD, 2 runs (12 atoms): 69 to 121 s each on 16 vCPUs (AMD EPYC, Intel Xeon).", "a film's r²SCAN+rVV10 relaxation in VASP, with steps from PET-MAD, 15 runs (12 atoms): 153 to 1,938 s each on 8 vCPUs (AMD EPYC, Intel Xeon).", "relaxations with the learned potential PET-MAD, 6 runs (12 atoms): 21 to 36 s each on 8 vCPUs (AMD EPYC, Intel Xeon).", "a film's single points in VASP, in r²SCAN+rVV10, r²SCAN, PBEsol and the LDA, with Bader's charges by critic2 (12 atoms): 188 s on 8 vCPUs (AMD EPYC).", "a film's one-shot HSE06 single point in VASP, after one in r²SCAN+rVV10 (12 atoms): 126 s on 16 vCPUs (AMD EPYC).", "a film's HSE06 single point in VASP, after one in r²SCAN+rVV10 (12 atoms): 278 s on 16 vCPUs (Intel Xeon).", "a crystal's single points in VASP, in r²SCAN+rVV10, r²SCAN, PBEsol and the LDA, with Bader's charges by critic2 (12 atoms): 218 s on 8 vCPUs (AMD EPYC).", "a crystal's one-shot HSE06 single point in VASP, after one in r²SCAN+rVV10, 3 runs (12 atoms): 122 to 210 s each on 8 vCPUs (AMD EPYC).", "a crystal's HSE06 single point in VASP, after one in r²SCAN+rVV10 (12 atoms): 890 s on 16 vCPUs (AMD EPYC).", "a crystal's single points in VASP, in r²SCAN+rVV10, r²SCAN, PBEsol and the LDA, with Bader's charges by critic2, 2 runs (12 atoms): 169 to 322 s each on 16 vCPUs (AMD EPYC).", "a crystal's HSE06 single point in VASP, after one in r²SCAN+rVV10, 2 runs (12 atoms): 929 to 1,161 s each on 32 vCPUs (AMD EPYC)."]}